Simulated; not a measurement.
{"formula": "MgMnF5", "space_group": "P2_1/c", "property": "magnetic ordering temperature, exchange couplings and magnons", "method": {"name": "r²SCAN+U (U = 1.7 eV on Mn) fit to collinear orders' energies, with a classical Monte Carlo", "program": "The DFT code and UppASD 6.0.2", "known_error": "On oxides and fluorides with a U it was mostly too low, and came within a quarter of the measured ordering temperature for 7 of 9 in our first test but only 1 of 11 in a second, where it gave 0.1 to 2 times the measured one, and it was far too high for a ferromagnetic iodide."}, "notes": ["These values belong to the calculated collinear order, which may well not be the real one, and another order would have others.", "The couplings are from the energies of collinear orders, with the relaxed crystal held. 23 runs were made, in cells of up to 56 atoms. The k-meshes have 20 to 36 points.", "The model leaves out anisotropy, which can hold a collinear order against a small gain.", "The Curie–Weiss temperature is much rougher than an ordering temperature, and can have the wrong sign where couplings compete.", "A coupling's neighbours are the number of such pairs that an atom of its first site has, on average.", "With the same couplings, quantum spins S would have mean-field and Curie–Weiss temperatures (S + 1)/S times as large as these classical ones.", "With a U the couplings and magnons may still be too strong. Classical spins order too low, which can hide that in the temperature.", "The remaining notes are on the crystal's structure and ground state.", "In our tests on five chlorides and bromides, the gap in r²SCAN with a U was up to 1.5 eV too narrow. We have tested no fluoride, whose gap may be several eV too narrow.", "r²SCAN+U can choose the wrong magnetic order, or give one to a crystal that really has none."], "caution": "Some of these results are doubtful; see the notes after them.", "structure": {"cell": {"a": 4.996, "b": 9.399, "c": 7.727, "beta": 110.07}, "sites": [["Mg", "4e", 0.0246, 0.013, 0.2187], ["Mn", "4e", 0.3886, 0.24, 0.6282], ["F", "4e", 0.0881, 0.1183, 0.6225], ["F", "4e", 0.1381, 0.1111, 0.0108], ["F", "4e", 0.3049, 0.16, 0.3583], ["F", "4e", 0.3084, 0.6388, 0.3479], ["F", "4e", 0.3664, 0.6027, 0.7492]], "relaxed_in": "r²SCAN+U (U = 1.7 eV on Mn)", "starting_structure": "a calculated one from the Materials Project"}, "values": {"neel_temperature_K": null, "mean_field_temperature_K": null, "curie_weiss_temperature_K": -41, "model_keeps_the_order": false, "magnon_bandwidth_meV": null, "mean_spins_with_what_they_induce_μB": {"Mn": 4.0}, "chief_couplings": [{"pair": "Mn–Mn", "distance_Å": 3.87, "neighbours": 2, "spins": "opposed", "J_meV": -5.71}, {"pair": "Mn–Mn", "distance_Å": 5.0, "neighbours": 2, "spins": "parallel", "J_meV": 0.09}, {"pair": "Mn–Mn", "distance_Å": 5.04, "neighbours": 2, "spins": "opposed", "J_meV": 0.06}, {"pair": "Mn–Mn", "distance_Å": 5.16, "neighbours": 2, "spins": "opposed", "J_meV": 0.12}, {"pair": "Mn–Mn", "distance_Å": 5.2, "neighbours": 1, "spins": "parallel", "J_meV": 0.08}, {"pair": "Mn–Mn", "distance_Å": 5.53, "neighbours": 1, "spins": "parallel", "J_meV": -0.05}, {"pair": "Mn–Mn", "distance_Å": 5.84, "neighbours": 1, "spins": "parallel", "J_meV": 0.02}, {"pair": "Mn–Mn", "distance_Å": 6.13, "neighbours": 1, "spins": "parallel", "J_meV": 0.15}, {"pair": "Mn–Mn", "distance_Å": 6.76, "neighbours": 2, "spins": "opposed", "J_meV": 0.02}, {"pair": "Mn–Mn", "distance_Å": 7.47, "neighbours": 2, "spins": "opposed", "J_meV": 0.0}, {"pair": "Mn–Mn", "distance_Å": 7.63, "neighbours": 2, "spins": "parallel", "J_meV": 0.0}, {"pair": "Mn–Mn", "distance_Å": 7.73, "neighbours": 2, "spins": "parallel", "J_meV": -0.01}]}, "ground_state": {"method": "r²SCAN+U", "program": "dft", "energy_above_hull_meV_per_atom": 35, "magnetic_order": "antiferromagnetic"}, "notes_on_the_results": {"notes": ["They are fitted to E = −Σ J e·e over pairs of unit vectors, so a positive J favours parallel spins. There are 14 couplings, out to 7.7 Å, which take in those of longer bonds. Of the couplings, 2 are too small to tell from none, and taken as none. The fit has no separate term for 2 bonds within that reach, the shortest at 7.29 Å, so their couplings are either missing or taken in by others. The fit misses the energies by 0.00 meV per spin, where those energies span 12 meV per spin.", "All of one atom's couplings add up to: Mn +11.4 meV. In such a sum each counts as positive where it favours this order. In the model, parallel spins lie 11 meV per spin above this order, with the structure held.", "Cooled in UppASD, the model ends in another collinear order, 0.12 meV per spin below this order. That gain is 2.1% of the cooled state's energy. In that state the Mn–Mn pairs at 5.00 Å that are parallel in this order have a mean cosine of −1.00, and the Mn–Mn pairs at 5.16 Å that are opposed in this order have a mean cosine of +1.00.", "In a classical Monte Carlo (UppASD) the cooled state orders at 9.2 K, against 45 K in mean field. Since that state isn't the collinear order that was calculated, neither of its temperatures is given as a value. Its couplings of over a twentieth of the strongest join the spins only into chains. The Monte Carlo's figure then rests on what little holds the order together, and on the shape of the sample that was simulated, so it isn't given as a value. Whether and where the real crystal orders would also depend on quantum fluctuations and on the anisotropy, which is left out."]}, "run_times": {"this_property": ["r²SCAN+U single point, 23 runs (spin-polarised): from 9 s (28 atoms, 36 k-points) to 25 s (56 atoms, 20 k-points) on 16 vCPUs (AMD EPYC), summing to 7.0 min.", "UppASD, classical Heisenberg Monte Carlo temperature scan with the model's ground state (4 spins and 40 couplings per cell, supercells of some thousands of spins): 31 s on 16 vCPUs (AMD EPYC).", "Together these used 2.0 vCPU-hours."]}}